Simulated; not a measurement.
{"formula": "HfZr3Sb2", "space_group": "P-4m2", "property": "electric field gradients and quadrupole couplings", "method": {"name": "r²SCAN", "program": "dft", "known_error": "In our tests on 74 crystals, 83 quadrupole couplings of various elements lay typically 10% from the measured ones, and within 25% four times in five, though small ones can be far off."}, "notes": ["The gradients are for atoms at rest. Vzz is the tensor's principal value of largest size. A coupling is the size of eQVzz/h, for the isotope's tabulated quadrupole moment Q (Stone, IAEA, INDC(NDS)-0833, 2021). A site's number counts its element's sites in the structure's order.", "Spin–orbit coupling is left out, which can move the gradients at and beside Hf and Sb. In our tests it moved some heavy elements' by next to nothing, and Bi's in Bi₂Se₃ by over half."], "caution": "Some of these results are doubtful; see the notes after them.", "values": {"sites": {"Hf": {"Vzz_1e21_V_per_m2": 4.23, "asymmetry": 0.0, "isotope": "177Hf", "quadrupole_coupling_size_MHz": 345, "highest_NQR_line_MHz": 73.8}, "Zr1": {"Vzz_1e21_V_per_m2": 0.61, "asymmetry": 0.0, "isotope": "91Zr", "quadrupole_coupling_size_MHz": 2.61, "highest_NQR_line_MHz": 0.782}, "Zr2": {"Vzz_1e21_V_per_m2": -7.79, "asymmetry": 0.01, "isotope": "91Zr", "quadrupole_coupling_size_MHz": 33.2, "highest_NQR_line_MHz": 9.95}, "Sb": {"Vzz_1e21_V_per_m2": -2.11, "asymmetry": 0.76, "Vzz_axis": "along c (towards a neighbouring Zr)", "isotope": "121Sb", "quadrupole_coupling_size_MHz": 27.7, "highest_NQR_line_MHz": 7.62}}}, "structure": {"cell": {"a": 4.086, "c": 8.079}, "sites": [["Hf", "1a", 0, 0, 0], ["Zr", "1b", 0.5, 0.5, 0], ["Zr", "2g", 0, 0.5, 0.3649], ["Sb", "2g", 0, 0.5, 0.7293]], "relaxed_in": "r²SCAN", "starting_structure": "a calculated one from the Alexandria database"}, "ground_state": {"method": "r²SCAN", "program": "dft", "energy_above_hull_meV_per_atom": 14, "magnetic_order": "none"}, "notes_on_the_results": {"notes": ["By Löwdin's projections, Sb's p orbital along the axis of Vzz holds 1.26 electrons, and the two across it 1.24 each on average. These counts move charge from anions to cations, so they compare only between sites with like neighbours, and to about 0.03 electron. In our tests an imbalance of under 0.2 electron followed the gradient poorly.", "At Hf, Zr1 and Zr2, a coarser mesh of k-points may change the gradient by up to a quarter, or by 0.04 × 10²¹ V/m² where it is small."]}, "run_times": {"this_property": ["r²SCAN single point with electric field gradients (6 atoms, 2,744 k-points): 15 s on 16 vCPUs (AMD EPYC).", "r²SCAN single point with electric field gradients (6 atoms, 1,352 k-points): 35 s on 4 vCPUs (AMD EPYC).", "r²SCAN single point (6 atoms, 648 k-points): 29 s on 4 vCPUs (AMD EPYC).", "Together these used 8.3 vCPU-minutes."]}}